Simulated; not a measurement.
{"material": "amorphous Al₇₆Si₁₉Zr₅ oxide", "family": "silicate glasses and oxynitrides", "design": {"base": "Al", "second": "Si", "second_percent": 19, "third": "Zr", "third_percent": 5, "fourth": null, "fourth_percent": 0, "nitrogen": 0}, "nominal_atomic_percent": {"Al": 29.01, "O": 61.83, "Si": 7.25, "Zr": 1.91}, "method": "One cell of this glass, which learned potentials quenched from the melt and DFT then relaxed. One cell's values scatter about the glass's. Springs kept the hot anions from pairing. So fast a quench leaves more disorder than a real glass has, and the composition may really crystallise or unmix. VASP then calculated the cells in r²SCAN+rVV10 at one k-point, without spin. A cell counts as relaxed if no force is over 0.15 eV/Å. A learned potential proposes how the ions follow a strain or a field, and directions in which it slides are pinned. That can leave one cell's modulus a fifth too high. The moduli are Voigt's averages, an upper bound. Neighbours are counted within 1.32 times the cation's usual distance to its three nearest anions, and their means are over the cations. The mean bond length averages each kind of bond's median. The formation energy is from the elements' crystals and molecules, whose runs had their own cutoff and k-meshes, with no correction. The electrons' responses are plain r²SCAN's. The spectrum is of independent electrons on a finer mesh, with the empty bands raised by HSE06's shift. Tauc's line is fitted where α is 30,000 to 200,000 per cm, and no gap is given where it ends well below the cells' lowest transitions. The index is at 633 nm, from ε∞ in a finite field, with that spectrum's dispersion.", "check_against_measurements": {"summary": "Against measurements on dense films and bulk glasses of oxides and oxynitrides, this method's mean error, and its root-mean-square error in a change, were: density 1% low and 5% (45 cases); Young's modulus 18% low and 21% (29 cases); index 1% high and 3% (34 cases); dielectric constant κ 3% low and 37% (76 cases); Tauc gap 13% low and 23% (31 cases, and 1 with no value). Over amorphous materials of all sorts, they were 1% high and 2% for 50 bond lengths, and 1% high and 13% for 53 coordination numbers. No formation energy or thermal conductivity was compared.", "properties": {"density": {"bar": "met", "least_change_taken_as_resolved": "12%"}, "Young's modulus": {"bar": "missed, with an error in a change of 21% (23% among films), against a bar of 11% and 64% for predicting no change", "least_change_taken_as_resolved": "26%"}, "refractive index": {"bar": "missed, with an error in a change of 4.1% among films, against a bar of 3.5% and 19% for predicting no change", "least_change_taken_as_resolved": "7%"}, "dielectric constant κ": {"bar": "missed, with an error in a change of 37% (45% among films), against a bar of 15% and 90% for predicting no change", "least_change_taken_as_resolved": "45%"}, "Tauc gap": {"bar": "missed, with an error in a change of 23%, against a bar of 9% and 39% for predicting no change", "least_change_taken_as_resolved": "26%"}, "mean bond length": {"bar": "missed, with an error in a change of 2.7% among films, against a bar of 2% and 22% for predicting no change", "least_change_taken_as_resolved": "4%"}, "mean coordination number": {"bar": "missed, with an error in a change of 13% (15% among films), against a bar of 10% and 69% for predicting no change", "least_change_taken_as_resolved": "17%"}}}, "atoms_in_the_cell": {"Al": 30, "O": 63, "Si": 8, "Zr": 1}, "density_g_per_cm3": 3.086, "youngs_modulus_gpa": 107.174, "mean_coordination": 4.41, "mean_bond_length_angstrom": 1.78, "formation_energy_ev_per_atom": -3.156, "bulk_modulus_gpa": 80.766, "shear_modulus_gpa": 41.903, "failures": [], "structure_from_the_learned_potential": {"cubic_cell_side_angstrom": 10.481, "positions_angstrom": {"Al": [[3.569, 8.855, 0.929], [3.236, 5.543, 0.691], [10.411, 7.046, 4.904], [0.613, 9.249, 0.311], [10.075, 1.621, 1.152], [5.118, 0.916, 5.523], [7.914, 2.383, 9.955], [2.832, 5.804, 5.72], [7.624, 7.512, 3.433], [8.102, 4.68, 4.278], [6.302, 4.363, 9.116], [5.768, 7.094, 9.647], [1.814, 8.768, 8.582], [2.444, 7.627, 3.041], [5.108, 6.199, 4.456], [3.79, 0.361, 2.73], [3.772, 3.185, 1.924], [5.113, 7.443, 7.205], [7.321, 6.297, 6.443], [0.982, 4.111, 6.442], [4.895, 1.466, 10.449], [5.434, 3.861, 6.046], [7.989, 1.953, 5.309], [6.739, 10.279, 3.422], [2.028, 3.014, 9.745], [7.057, 2.518, 2.371], [5.992, 10.245, 8.289], [0.698, 3.927, 1.752], [6.241, 5.368, 1.725], [7.683, 9.406, 6.104]], "O": [[6.609, 5.035, 5.227], [2.468, 4.724, 7.226], [2.28, 4.805, 9.749], [2.344, 4.373, 1.93], [9.205, 1.326, 9.42], [4.072, 6.277, 9.536], [2.913, 9.283, 2.655], [2.85, 1.852, 3.137], [7.499, 1.337, 3.594], [6.46, 5.623, 10.48], [8.245, 7.832, 6.791], [0.032, 0.005, 1.283], [7.465, 8.198, 10.055], [0.018, 0.466, 7.115], [5.249, 8.251, 0.528], [2.153, 1.943, 8.404], [8.833, 0.154, 5.35], [6.098, 10.252, 6.466], [4.559, 0.844, 8.664], [3.368, 6.904, 4.33], [7.35, 8.94, 4.377], [3.646, 1.373, 6.245], [6.121, 6.632, 3.019], [6.183, 2.734, 10.017], [0.915, 0.551, 4.538], [7.27, 4.269, 2.679], [3.576, 6.749, 7.061], [9.449, 6.123, 8.951], [6.375, 6.356, 8.043], [0.33, 2.447, 2.73], [0.98, 5.778, 5.545], [2.621, 9.865, 7.543], [4.186, 4.752, 5.105], [3.443, 2.531, 0.271], [5.055, 0.103, 3.944], [0.017, 3.826, 7.848], [0.12, 8.68, 5.552], [4.62, 4.767, 1.605], [8.369, 2.22, 1.177], [7.051, 9.597, 1.903], [6.121, 2.356, 5.441], [1.409, 3.091, 5.108], [8.078, 9.99, 7.922], [8.208, 1.946, 7.094], [8.708, 6.425, 4.483], [5.358, 8.601, 8.453], [10.113, 5.24, 1.932], [5.334, 2.21, 2.037], [0.244, 7.6, 0.664], [8.563, 5.126, 6.772], [2.305, 9.208, 10.246], [8.623, 7.373, 2.07], [8.109, 3.942, 9.106], [5.367, 3.98, 7.732], [8.925, 3.277, 4.708], [0.559, 2.891, 0.297], [2.998, 7.121, 1.447], [0.08, 9.163, 9.051], [1.654, 7.057, 8.496], [0.654, 7.29, 3.235], [4.275, 0.09, 1.051], [6.449, 0.138, 10.034], [5.871, 7.295, 5.669]], "Si": [[10.117, 6.841, 1.909], [1.36, 2.006, 3.953], [6.565, 9.261, 0.455], [3.157, 0.905, 7.719], [9.098, 0.868, 7.878], [9.211, 4.718, 8.167], [10.432, 10.292, 5.611], [2.769, 5.881, 8.45]], "Zr": [[8.983, 7.985, 8.735]]}}, "structure_relaxed_by_dft": {"cubic_cell_side_angstrom": 10.471, "positions_angstrom": {"Al": [[3.569, 8.847, 0.933], [3.233, 5.538, 0.693], [10.398, 7.034, 4.896], [0.616, 9.253, 0.309], [10.053, 1.62, 1.127], [5.119, 0.915, 5.512], [7.894, 2.389, 9.947], [2.821, 5.784, 5.706], [7.613, 7.501, 3.436], [8.101, 4.672, 4.297], [6.282, 4.372, 9.103], [5.772, 7.087, 9.648], [1.815, 8.762, 8.57], [2.436, 7.627, 3.04], [5.097, 6.198, 4.454], [3.805, 0.367, 2.723], [3.772, 3.184, 1.924], [5.098, 7.435, 7.206], [7.311, 6.29, 6.447], [0.967, 4.096, 6.429], [4.888, 1.464, 10.428], [5.423, 3.853, 6.037], [7.995, 1.951, 5.314], [6.757, 10.27, 3.419], [2.026, 3.009, 9.732], [7.05, 2.519, 2.377], [5.995, 10.24, 8.276], [0.694, 3.923, 1.743], [6.241, 5.364, 1.731], [7.682, 9.387, 6.106]], "O": [[6.6, 5.035, 5.232], [2.454, 4.713, 7.214], [2.284, 4.797, 9.737], [2.342, 4.365, 1.921], [9.196, 1.33, 9.429], [4.072, 6.274, 9.53], [2.917, 9.281, 2.653], [2.85, 1.846, 3.128], [7.506, 1.342, 3.598], [6.462, 5.619, 0.008], [8.232, 7.815, 6.799], [0.022, 0.005, 1.29], [7.456, 8.186, 10.048], [0.024, 0.473, 7.108], [5.243, 8.246, 0.531], [2.15, 1.938, 8.392], [8.823, 0.155, 5.353], [6.105, 10.25, 6.458], [4.556, 0.844, 8.647], [3.359, 6.897, 4.326], [7.356, 8.928, 4.378], [3.644, 1.374, 6.226], [6.107, 6.629, 3.02], [6.164, 2.739, 10.01], [0.916, 0.545, 4.53], [7.264, 4.266, 2.698], [3.564, 6.734, 7.049], [9.451, 6.112, 8.951], [6.357, 6.332, 8.042], [0.329, 2.443, 2.717], [0.969, 5.762, 5.533], [2.621, 9.852, 7.525], [4.182, 4.741, 5.091], [3.437, 2.524, 0.271], [5.069, 0.098, 3.936], [0.016, 3.808, 7.848], [0.118, 8.663, 5.557], [4.62, 4.765, 1.603], [8.353, 2.229, 1.177], [7.058, 9.6, 1.896], [6.124, 2.355, 5.435], [1.417, 3.087, 5.096], [8.075, 9.976, 7.926], [8.198, 1.943, 7.099], [8.701, 6.415, 4.476], [5.366, 8.593, 8.446], [10.102, 5.239, 1.903], [5.325, 2.211, 2.052], [0.213, 7.608, 0.639], [8.563, 5.126, 6.763], [2.308, 9.206, 10.235], [8.599, 7.365, 2.067], [8.087, 3.942, 9.094], [5.343, 3.965, 7.725], [8.939, 3.277, 4.73], [0.561, 2.887, 0.289], [2.982, 7.12, 1.443], [0.088, 9.174, 9.039], [1.645, 7.053, 8.49], [0.642, 7.287, 3.222], [4.283, 0.09, 1.041], [6.445, 0.148, 10.018], [5.862, 7.287, 5.673]], "Si": [[10.097, 6.842, 1.895], [1.359, 2.001, 3.939], [6.56, 9.26, 0.452], [3.156, 0.905, 7.701], [9.094, 0.866, 7.883], [9.203, 4.709, 8.163], [10.424, 10.279, 5.605], [2.765, 5.872, 8.437]], "Zr": [[8.99, 7.976, 8.743]]}}, "run_times": ["melt and quench on the learned potential PET-MAD-S 1.6 (with VASP's single points, to correct its pressure), 6 runs (97 to 102 atoms): 4,416 to 7,203 s each on 4 vCPUs (AMD EPYC, Intel Xeon).", "r²SCAN+rVV10 relaxation in VASP, 6 runs (97 to 102 atoms): 290 to 668 s each on 16 vCPUs (AMD EPYC).", "r²SCAN response to a field in VASP, 4 runs (97 to 102 atoms): 441 to 1,284 s each on 16 vCPUs (AMD EPYC, Intel Xeon).", "r²SCAN+rVV10 force constants in VASP, 4 runs (97 to 102 atoms): 243 to 877 s each on 16 vCPUs (AMD EPYC, Intel Xeon).", "r²SCAN+rVV10 elastic constants in VASP, 6 runs (97 to 102 atoms): 674 to 916 s each on 16 vCPUs (AMD EPYC, Intel Xeon).", "HSE06 levels in VASP, 4 runs (97 to 102 atoms): 68 to 135 s each on 16 vCPUs (AMD EPYC, Intel Xeon).", "r²SCAN optical spectrum in VASP, 4 runs (97 to 102 atoms): 225 to 806 s each on 16 vCPUs (AMD EPYC, Intel Xeon)."]}